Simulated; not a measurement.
{"formula": "Na3PaCl7", "space_group": "Cm", "property": "magnetic ground state among collinear orders", "method": {"name": "r²SCAN+rVV10", "program": "dft", "known_error": "On compounds of Ce, Yb and the actinides in our tests, it told rightly whether a magnet has a net moment or is an antiferromagnet in 29 of 41, and gave moments to 30 of 43 that have no magnetic order. Its competing phases and elements may have used any of our builds. Put on one zero, their energies agreed within 0.13 meV per atom in nine of ten, but about one magnetic run in fifty ended in another state."}, "notes": ["The moments are spins alone, and a site's is that within a sphere whose radius is about 0.4 of its atom's shortest bond.", "The values with spin–orbit coupling rest on a further run, with no atom moved and the spins started along c. All the others leave it out.", "Few compounds of Pa have been made, so a missing competing phase is likelier than usual.", "A partly filled 5f shell has several states in r²SCAN, and a calculation can end in one that is up to 0.1 eV per atom above the lowest, with another gap and another ranking of the magnetic orders.", "The moments on protactinium are the spins alone, without the orbital moment, which opposes the spin and is usually as large or larger. The real moments on protactinium, and their order, may be quite different, or they may vanish.", "r²SCAN puts the filled 5f levels of protactinium too high and the empty ones too low, so the real gap may be much wider than r²SCAN's, as it was by 1.5 to 2 eV in our tests of three dioxides.", "With spin–orbit coupling a gap in r²SCAN+rVV10 is usually too narrow, so it needn't be nearer the real one than the gap without."], "caution": "Some of these results are doubtful; see the notes after them.", "values": {"magnetic_order": "ferromagnetic", "kind_of_order_is_decided_in_this_method": false, "net_moment_μB_per_formula_unit": 1.0, "magnetisation_T": 0.041, "site_moments_μB": {"Pa": 0.92}, "with_spin_orbit": {"sizes_of_spin_moments_μB": {"Pa": 0.85}, "net_spin_moment_μB_per_formula_unit": 0.93}, "without_it_on_the_same_k_points": {"sizes_of_spin_moments_μB": {"Pa": 0.92}, "net_spin_moment_μB_per_formula_unit": 1.0}}, "structure": {"cell": {"a": 8.557, "b": 10.499, "c": 6.945, "beta": 114.64}, "sites": [["Na", "2a", 0, 0, 0], ["Na", "4b", 0.0669, 0.2537, 0.6012], ["Pa", "2a", 0.4966, 0, 0.0598], ["Cl", "2a", 0.1576, 0, 0.7309], ["Cl", "2a", 0.327, 0, 0.303], ["Cl", "2a", 0.6535, 0, 0.7997], ["Cl", "4b", 0.2287, 0.3414, 0.3448], ["Cl", "4b", 0.418, 0.2437, 0.8957]], "relaxed_in": "r²SCAN+rVV10", "starting_structure": "a calculated one from the Alexandria database"}, "ground_state": {"method": "r²SCAN+rVV10", "program": "dft", "energy_above_hull_meV_per_atom": 36}, "notes_on_the_results": {"notes": ["The lowest orders that were compared lie within 1 meV per magnetic atom of each other, so in this method the crystal would order only below about 10 K, if at all, unless other pairs of spins couple more strongly.", "The crystal's relaxation moved far from the starting structure.", "The magnetic order is undecided, since the lowest states are too close to rank with confidence. One of them has opposed spins and no net moment, and the values are for another.", "This is the lowest state found from 11 collinear starts. With the full k-points, and relaxed only where that promised a gain, the best other state, in which the share of Pa–Pa pairs that are opposed is none at 6.77 Å and all at 6.95 Å, lies within 0.1 meV per Pa of it."]}}